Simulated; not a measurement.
{"fragment": "CH3C(CH2)OH", "formula": "C3H6O", "face": "η₂-CuAl(001)", "about": "Part of a network of reactions for the thermal atomic layer deposition of CuAl on itself. The slab was cut from the crystal at rev-vdW-DF2's lattice (a = 12.064, b = 4.085, c = 6.914 Å), and is 11.3 Å thick, with its lowest 70% of atoms held and Al and Cu outermost. That cell is monoclinic, with β = 124.9°. In rev-vdW-DF2 it had the lowest surface energy of 43 endings of 6 low-index faces that aren't polar, each in its smallest cell, at chemical potentials midway between those of the film's equilibria with its two neighbouring solids. In rev-vdW-DF2's tests of this slab with Cl, CO and an adatom, a finer k-mesh than the energies' moved an energy of adsorption by up to 0.02 eV (1.6%), a wider cell (where the site was the same) by 0.01 eV (1.1%), and more held layers by 0.05 eV (3.6%), where the percentages are of those energies' mean size. The film is taken to be this form of the crystal, though it may grow in another, or be amorphous.", "method": "Plane-wave PAW DFT. rev-vdW-DF2 made the structures and vibrations, from starts that learned potentials proposed, and r²SCAN+rVV10, optB88-vdW and RPBE are single points on those structures. optB88-vdW is close kin to rev-vdW-DF2, so their agreement shows little, and RPBE has no dispersion, so it binds large fragments too weakly. A star marks what is adsorbed. Each fragment is alone in its cell on a clean face, where a film that grows is crowded and rough. Energies are electronic, with no zero-point energy unless they say so. The slab is Al60Cu55, with its lowest 80 atoms held, in a cell of 1.23 nm² by 27.5 Å, with a dipole correction. Its k-mesh is 2×2 shifted for structures and 3×3 shifted for energies, which are extrapolated from a Gaussian smearing of 0.2 eV. Each energy had a search for lower electronic states. rev-vdW-DF2's also tested for a magnet, and the other methods have spin only where it found one. Free molecules and solids were relaxed in rev-vdW-DF2 too, in cells and meshes of their own, and each method has one cutoff for them and the slab. Atoms count as bonded within 1.22 times the sum of their covalent radii plus 0.1 Å, and hollows of different stacking aren't told apart. Wavenumbers are with the slab held still, so by the reduced mass the stretch of a bond to one of its atoms is too low, by up to about half where that atom is much the lighter.", "search": "The learned potential PET-MAD relaxed 112 starts, which were made by docking it at random sites. It then tried 64 changes to the lowest. Another learned potential relaxed 144 more starts. DFT relaxed 2 of the proposed structures.", "known_errors": ["Against 9 binding energies of H, O and small molecules on Ru, Rh and Ir, derived from measurements, the mean absolute error was 0.33 eV (29% of the mean size) in rev-vdW-DF2, 0.49 (43%) in r²SCAN+rVV10, 0.33 (29%) in optB88-vdW and 0.29 (25%) in RPBE. In rev-vdW-DF2, all of them were too strong. RPBE's error is mostly that of NH₃ and two alkanes, which it binds too weakly or not at all. In rev-vdW-DF2, 7 differences between them of over 0.2 eV (0.61 on average) were 25% off, and 100% had the right sign. So rev-vdW-DF2 missed our pass mark (0.2 eV and 25%, with differences under 50% off and 85% right in sign). Trends between faces are barely tested. No measured case had a halogen, a precursor or a large ligand, or was on Mo or a compound.", "A random 75 early fragments were searched again, about three times as hard and from another seed. In rev-vdW-DF2 that found a state over 0.1 eV lower (3% of a mean formation energy) in 6 of them, by at most 0.8 eV. The larger ones among them had had about 50 to 65 starts on PET-MAD, where later ones have 112."], "adsorption_energy_eV": {"reaction": "CH3C(CH2)OH(g) → CH3C(CH2)OH*", "rev-vdW-DF2": -1.71, "r²SCAN+rVV10": -1.79, "optB88-vdW": -1.86, "RPBE": -0.76, "range": "1.10 eV, 72% of their mean size (0.15 eV without RPBE)", "signs": "agree"}, "formation_energy_eV": {"reaction": "3 CH4(g) + H2O(g) → CH3C(CH2)OH* + 4 H2(g)", "rev-vdW-DF2": 1.64, "r²SCAN+rVV10": 1.94, "optB88-vdW": 1.45, "RPBE": 2.96, "range": "1.51 eV, 76% of their mean size (0.49 eV without RPBE)", "signs": "agree"}, "desorption": {"about": "Whole, by detailed balance with an ideal gas, assuming that every collision sticks with no barrier, on 15 sites a nm². It may react sooner. The adsorbate's atoms vibrate harmonically on a rigid slab, with imaginary modes and those under 50 cm⁻¹ raised to that, which understates the entropy of what is loosely bound.", "°C": [200, 300, 400], "rev-vdW-DF2_zero_point_change_on_adsorbing_eV": -0.02, "free_energy_of_adsorption_at_10_Pa_eV": {"rev-vdW-DF2": [-0.35, -0.06, 0.22], "r²SCAN+rVV10": [-0.43, -0.15, 0.14], "optB88-vdW": [-0.5, -0.22, 0.06], "RPBE": [0.6, 0.88, 1.16]}, "log10_rate_constant_per_s": {"rev-vdW-DF2": [0.3, 3.4, 5.6], "r²SCAN+rVV10": [-0.6, 2.7, 5.0], "optB88-vdW": [-1.3, 2.1, 4.4], "RPBE": [10.4, 11.7, 12.7], "range": [11.7, 9.6, 8.3], "range_without_RPBE": [1.6, 1.3, 1.2]}}, "in_rev-vdW-DF2": {"bonded": "C to 1 Al (×2); O to 1 Al", "bonds_to_the_slab_Å": {"C1–Al(s)": [2.04], "C4–Al(s)": [2.08], "O9–Al(s)": [1.94]}, "own_bonds_Å": {"C1–C4": 1.53, "C4–C5": 1.52, "C4–O9": 1.55}, "bader_charge_e": -1.51, "bader_charges_e": {"C1": -0.61, "C4": -0.22, "C5": 0.02, "O9": -1.2}, "work_function_eV": {"clean": 4.09, "with_it": 3.79}, "largest_move_of_a_slab_atom_Å": 0.44, "wavenumbers_cm-1": "130 144 161 212 255 292 316 361 442 487 566 597 658 867 954 1018 1072 1094 1121 1221 1351 1362 1425 1430 2839 2880 2931 2967 3001 3516", "poses_and_their_eV_above_it_on_the_structures_mesh": [["C to 1 Al (×2); O to 1 Al", 0.0], ["C to 1 Al (×2); O to 1 Al", 0.48]], "structure_Å": "C1 0.00 0.00 2.02; H2 -0.34 0.99 2.38; H3 -0.29 -0.72 2.82; C4 1.52 0.07 1.90; C5 2.20 0.64 3.14; H6 3.30 0.62 3.04; H7 1.89 1.69 3.27; H8 1.91 0.09 4.05; O9 2.08 -1.37 1.80; H10 1.72 -1.89 2.56; Al(s) -1.00 -0.40 0.29; Al(s) 2.09 1.04 0.15; Al(s) 2.30 -2.36 0.14"}, "run_times": ["a search for a fragment's poses with the learned potential PET-MAD (125 atoms): 916 s on 16 vCPUs (AMD EPYC).", "relaxations with a learned potential, and not DFT (125 atoms): 20 s on one shared H100.", "rev-vdW-DF2 relaxation of a slab, 3 runs (115 to 125 atoms): 109 to 482 s each on 16 vCPUs (Intel Xeon).", "rev-vdW-DF2 single point on a slab, with a search for lower electronic states, 3 runs (115 to 125 atoms): 61 to 696 s each on 16 vCPUs (AMD EPYC, Intel Xeon).", "r²SCAN+rVV10 single point on a slab, with a search for lower electronic states, 2 runs (115 to 125 atoms): 171 to 481 s each on 16 vCPUs (AMD EPYC, Intel Xeon).", "optB88-vdW single point on a slab, with a search for lower electronic states, 2 runs (115 to 125 atoms): 67 to 266 s each on 16 vCPUs (AMD EPYC, Intel Xeon).", "RPBE single point on a slab, with a search for lower electronic states, 2 runs (115 to 125 atoms): 43 to 112 s each on 16 vCPUs (AMD EPYC, Intel Xeon).", "rev-vdW-DF2 force constants of an adsorbate by finite differences in the DFT code, 2 runs (125 atoms): 893 to 1,010 s each on 16 vCPUs (Intel Xeon)."]}